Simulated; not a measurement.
{"formula": "BSb", "space_group": "F-43m", "property": "relaxed structure and ground state", "method": {"name": "PBEsol", "program": "VASP 6.6.1", "in_general": "The crystal is relaxed with density functional theory in VASP, a plane-wave PAW code, using PBEsol, a GGA functional, with spin. DFT starts from a learned potential's guess (PET-MAD or PET-OMat) where that lies near the starting structure, and from the starting structure too where the guess goes far. A few collinear magnetic orders are tried wherever a moment survives, and the relaxation keeps the starting symmetry unless such an order lowers it. All this is at 0 K, for perfectly ordered crystals, without zero-point energy, spin–orbit coupling, a Hubbard U or long-range dispersion forces. VASP gives the energies, forces and stresses, and our own optimiser moves the atoms and the cell, with the stress corrected for the finite cutoff."}, "structure": {"cell": {"a": 5.222}, "sites": [["B", "4a", 0, 0, 0], ["Sb", "4c", 0.25, 0.25, 0.25]], "relaxed_in": "PBEsol", "starting_structure": "a calculated one from the Materials Project", "before_relaxation": {"space_group": "F-43m", "cell": {"a": 5.282}, "sites": [["B", "4a", 0, 0, 0], ["Sb", "4c", 0.25, 0.25, 0.25]]}}, "values": {"volume_Å3_per_atom": 17.8, "density_g_per_cm3": 6.18, "formation_energy_eV_per_atom": 0.364, "band_gap_eV": 0.66, "least_direct_gap_eV": 2.7, "magnetic_order": "none"}, "notes_on_the_results": {"notes": ["Relaxed BSb: space group F-43m, 2 atoms in the primitive cell, 17.80 Å³ per atom, 6.18 g/cm³", "Neighbours: B has 4 Sb at 2.26 Å. Sb has 4 B at 2.26 Å [SbB₄ tetrahedron]. The shortest Sb–Sb distance is 3.69 Å.", "Formation energy: 0.364 eV per atom, from α-rhombohedral B (space group R-3m) and rhombohedral Sb (space group R-3m).", "Magnetism: no moments survive from a start with parallel spins.", "Band gap (PBEsol): 0.66 eV, indirect, from Γ to a point near k = (0.89, 0, 0). The least direct gap is 2.70 eV, at Γ. Here k is in the reciprocal axes of the conventional cell."]}, "run_times": {"this_calculation": ["The learned potential PET-MAD, first guess at the structure, which DFT may not use (2 atoms): 13 s on 4 vCPUs (AMD EPYC).", "VASP, PBEsol single point, 2 runs (2 atoms): 7 s (8×8×8 k-mesh) and 8 s (5×5×5 k-mesh, spin-polarised, light settings) on 16 vCPUs.", "The learned potential PET-OMat, finite-difference Hessian to precondition DFT's relaxation (2 atoms): 10 s on 4 vCPUs (AMD EPYC).", "VASP, PBEsol relaxation (2 atoms, 7×7×7 k-mesh, 3 steps): 20 s on 16 vCPUs (AMD EPYC).", "VASP, PBEsol single point with band energies (2 atoms, 8×8×8 k-mesh, bands at 140 k-points): 11 s on 16 vCPUs (Intel Xeon).", "Together these used 14 vCPU-minutes."]}}